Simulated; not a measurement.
{"formula": "MnNi3Cu", "space_group": "C2", "property": "Bader charges", "method": {"name": "r²SCAN, with Bader's analysis of the density", "program": "our DFT code", "known_error": "In our tests on over 100 crystals, our DFT code's and VASP's mean charges of an element differed by 0.01 e in the median, and by about 0.3 e at most, in perchlorates, where our DFT code's match a calculation with all the electrons."}, "notes": ["Sites are numbered by element in the order of the structure's list, and are given only where an element's atoms differ by 0.05 e or more.", "A Bader charge is not an oxidation state: in a salt it's usually smaller, and in an alloy it also counts how the atoms share the space.", "Our own script averages the atoms' charges, and gives any maximum of the density on a bond between two like atoms of a non-metal or metalloid to those atoms.", "Electrons between the atoms, as in an electride, count as an atom's unless the density has a maximum there.", "The remaining notes are on the crystal's structure and ground state.", "r²SCAN can give a metal moments that are too large, or that the real one lacks, and can choose the wrong order."], "structure": {"cell": {"a": 11.174, "b": 4.353, "c": 4.829, "beta": 104.82}, "sites": [["Mn", "4c", 0.1047, 0, 0.2181], ["Ni", "4c", 0.105, 0.1593, 0.7115], ["Ni", "4c", 0.201, 0.4985, 0.3969], ["Ni", "4c", 0.2004, 0.6604, 0.9006], ["Cu", "2a", 0, 0.4955, 0], ["Cu", "2b", 0, 0.6413, 0.5]], "relaxed_in": "r²SCAN", "starting_structure": "a calculated one from the Alexandria database"}, "values": {"mean_charges_e": {"Mn": 0.64, "Ni": -0.17, "Cu": -0.12}, "charges_of_unlike_sites_e": {"Ni1": -0.2, "Ni2": -0.21, "Ni3": -0.11, "Cu1": -0.17, "Cu2": -0.06}, "mean_basin_volumes_Å3": {"Mn": 10.5, "Ni": 11.6, "Cu": 11.6}}, "ground_state": {"method": "r²SCAN", "program": "our DFT code", "energy_above_hull_meV_per_atom": 119, "magnetic_order": "ferromagnetic"}, "run_times": {"this_property": ["Our DFT code, r²SCAN single point with Bader charges (10 atoms, 800 k-points, spin-polarised): 4.7 min on 16 vCPUs (Intel Xeon)."]}}